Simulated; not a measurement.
{"formula": "Ba2IrGa6", "space_group": "P-3m1", "property": "Mössbauer parameters", "of": {"nucleus": "193Ir"}, "method": {"name": "r²SCAN", "program": "dft", "known_error": "These runs use's own PAW data, which differ from the ground state's."}, "notes": ["Spin–orbit coupling is left out, which can move the gradients at and beside Ir. In our tests it moved some heavy elements' by next to nothing, and Bi's in Bi₂Se₃ by over half."], "values": {"sites": {"Ir": {"isomer_shift_mm_per_s": 0.42, "quadrupole_splitting_mm_per_s": 0.47, "Vzz_1e21_V_per_m2": 3.07, "asymmetry": 0, "Vzz_axis": "along c"}}}, "structure": {"cell": {"a": 6.644, "c": 5.616}, "sites": [["Ba", "2d", "1/3", "2/3", 0.1952], ["Ir", "1a", 0, 0, 0], ["Ga", "6i", 0.1517, 0.8483, 0.6803]], "relaxed_in": "r²SCAN", "starting_structure": "a calculated one from the Alexandria database"}, "ground_state": {"method": "r²SCAN", "program": "dft", "energy_above_hull_meV_per_atom": 110, "magnetic_order": "none"}, "notes_on_the_results": {"notes": ["The parameters are for atoms at rest. Velocities are for the γ ray of 73 keV. The splitting has the sign of eQVzz, for the ground level's tabulated quadrupole moment Q of +751 mb (Stone, IAEA, INDC(NDS)-0833, 2021).", "At Ir, a coarser mesh of k-points changes the quadrupole splitting by 0.03 mm/s.", "By Löwdin's projections in the DFT code, Ir's d orbitals hold 8.07 electrons, and dxy + dx²−y² − (dxz + dyz)/2 − dz² is +0.08, with z along the axis of Vzz. These counts move charge from anions to cations, so they compare only between sites with like neighbours, and to about 0.03 electron. A positive imbalance makes Vzz more positive, but uneven p orbitals, which aren't counted, often outweigh it.", "The isomer shift is against Ir metal, from the density at the nucleus by a straight line that is fitted to the measured shifts of 7 sites. So few sites make the known error itself unsure, and five of them are complex ions, which we calculated in salts of our own choice."]}, "run_times": {"this_property": ["r²SCAN single point with electric field gradients (9 atoms, 2,205 k-points): 66 s on 4 vCPUs (Intel Xeon).", "r²SCAN single point with electric field gradients on a coarser k-mesh as a check (9 atoms, 1,125 k-points): 55 s on 4 vCPUs (Intel Xeon).", "r²SCAN single point (9 atoms, 486 k-points): 49 s on 4 vCPUs (Intel Xeon).", "Together these used 11 vCPU-minutes."]}}